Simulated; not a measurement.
{"formula": "Ga2SbAs", "space_group": "I-42d", "property": "pair of antisites", "of": {"defect": "As and Sb on each other's sites", "charge": 0}, "method": {"name": "r²SCAN+rVV10 supercell, relaxed in a fixed cell", "program": "dft", "known_error": "It wasn't checked against measurement; in our tests larger cells changed it by up to 0.52 eV, and may change it by more where the two atoms aren't neighbours or leave their sites."}, "notes": ["Two nearby atoms of unlike elements, from among As, Ga and Sb, were exchanged in a supercell of 64 atoms that repeats every 11.8 Å, and all atoms were relaxed in the fixed cell.", "Only the neutral defect was calculated, though in a crystal with a gap a charged one may cost less.", "The values leave out spin–orbit coupling.", "The remaining notes are on the crystal's structure and ground state.", "Without spin–orbit coupling, a narrow gap in r²SCAN+rVV10 of a compound of Sb, Te, Hg or Tl can be too wide as well as too narrow.", "With spin–orbit coupling a gap in r²SCAN+rVV10 is usually too narrow, so it needn't be nearer the real one than the gap without."], "structure": {"cell": {"a": 5.88, "c": 11.717}, "sites": [["Ga", "8d", 0.2749, 0.25, 0.125], ["Sb", "4a", 0, 0, 0], ["As", "4b", 0, 0, 0.5]], "relaxed_in": "r²SCAN+rVV10", "starting_structure": "a calculated one from the Alexandria database"}, "values": {"energy_to_exchange_two_nearby_atoms_eV": 0.14}, "ground_state": {"method": "r²SCAN+rVV10", "program": "dft", "energy_above_hull_meV_per_atom": 17, "magnetic_order": "none"}, "notes_on_the_results": {"notes": ["The cheapest pair is As–Sb (4.15 Å), whose exchange takes 0.14 eV.", "The mean distance to the atoms that were nearest to each site goes from 2.46 to 2.60 Å with Sb on As's site (4 Ga) and from 2.63 to 2.49 Å with As on Sb's site (4 Ga).", "The crystal's gap in r²SCAN+rVV10 is 0.70 eV, and the swap leaves no level deep in it, and no free electrons or holes.", "A learned potential (PET-OMat) gave DFT its first guess, and found no other low minimum by pushing the atoms around this pair, leaving aside any in which it goes back. Further pairs were relaxed only with that potential, which puts Ga–Sb (2.63 Å) and As–Ga (2.46 Å) higher, though it can misrank them."]}, "run_times": {"this_property": ["The learned potential PET-OMat, relaxations of a supercell with an antisite pair (64 atoms, 3 defect positions): 19 s on 16 vCPUs (Intel Xeon).", "r²SCAN+rVV10 relaxation in a fixed cell, 2 runs (64 atoms, 9 k-points, 4 steps): 40 to 46 s each on 16 vCPUs (AMD EPYC).", "r²SCAN+rVV10 single point, 3 runs (64 atoms): from 84 s (9 k-points, spin-polarised) to 2.1 min (32 k-points) on 16 vCPUs (AMD EPYC), summing to 4.9 min.", "r²SCAN+rVV10 single point, 2 runs (8 atoms): 10 s (256 k-points) and 13 s (72 k-points) on 4 vCPUs (Intel Xeon).", "Together these used 1.8 vCPU-hours.", "Its runs, timed or not, include those on the perfect crystal."]}}